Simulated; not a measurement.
{"formula": "Ag3BiTe4", "space_group": "C2/m", "property": "lattice thermal conductivity", "of": {"temperature_K": 300}, "method": {"name": "the phonons' Boltzmann equation by relaxation times, with three-phonon and isotope scattering but none by electrons, and wave-like tunnelling between branches, on forces from r²SCAN+rVV10", "program": "The DFT code and phono3py 4.13, with our own scripts for the force constants", "known_error": "In our tests near 300 K, some in PBEsol, crystals that were too anharmonic for this method or had imaginary modes came out at 0.3 to 4 times the measured value."}, "notes": ["The crystal is taken as perfectly ordered, and any mixing of its elements on one kind of site, as in a solid solution, would usually lower the conductivity, and greatly if their masses differ widely.", "An element's sites are numbered in the order in which the structure lists them.", "The supercells' electrons are smeared by 0.2 eV, which weakens any anomaly that comes from the Fermi surface.", "Wavevectors q are in the reciprocal axes of the conventional cell.", "The vibrations are calculated without spin–orbit coupling, which can shift them with such heavy atoms."], "caution": "Some of these results are doubtful; see the notes after them.", "structure": {"cell": {"a": 11.751, "b": 8.453, "c": 4.378, "beta": 89.91}, "sites": [["Ag", "2a", 0, 0, 0], ["Ag", "4f", 0.25, 0.25, 0.5], ["Bi", "2b", 0, 0.5, 0], ["Te", "4h", 0, 0.2375, 0.5], ["Te", "4i", 0.24, 0, 0.9053]], "relaxed_in": "r²SCAN+rVV10", "starting_structure": "a calculated one from the Alexandria database"}, "values": {"conductivity_W_per_m_K": null}, "ground_state": {"method": "r²SCAN+rVV10", "program": "dft", "energy_above_hull_meV_per_atom": 42, "magnetic_order": "none"}, "notes_on_the_results": {"notes": ["The conductivity isn't settled, since the fitted force constants give imaginary phonons, among them a long sound wave of 10i cm⁻¹ at q = (0, 0, 1/11) (in the Brillouin zone of C2/m), with 67% of its kinetic energy on Te (35% on Te1 and 33% on Te2) and 26% on Ag (24% on Ag2), which may be the fit's error or a real instability.", "With the imaginary modes simply left out, phono3py gives 0.96 W/(m K) at 300 K, as a mean over directions, with principal values from 0.86 to 1.1. That is by relaxation times and tunnelling, and without four-phonon scattering. It may be far off, and counts as no value. In our test in DFT, five real crystals with modes of up to 110i cm⁻¹ came out at 0.3 to 1.9 times their measured conductivities.", "In r²SCAN+rVV10 the crystal has no gap, or one of under 0.1 eV. Heat that electrons carry, which is most of a good metal's, is left out, and so is their scattering of phonons. In our test, InAs, InSb and black phosphorus, whose calculated gaps are under 0.1 eV, came within 13% of their measured conductivities. Cu, TiC and θ-TaN came within 15% of the lattice's part in published calculations that have that scattering, but W was 4 times as high. Al was about 2 to 3.5 times as high as published even without it. TiN, HfN, TaC and NbC, which were checked for their high values, were 4 to 9 times as high as published lattice parts.", "Its harmonic spectrum, by frozen waves, leaves it unsettled whether any mode is imaginary. The lowest came out at 17i cm⁻¹ at q = (0, 0, 1/6)."]}, "run_times": {"this_property": ["Drawing of randomly displaced supercells: 2 s on 4 vCPUs (AMD EPYC).", "r²SCAN+rVV10 single point, 182 runs: from 17 s (32 atoms, 18 k-points) to 70 s (40 atoms, 32 k-points) on 16 vCPUs (AMD EPYC), summing to 91 min.", "phono3py, harmonic phonons, after a fit of force constants to given forces (8 atoms, 1,350 q-points): 44 s on 16 vCPUs (AMD EPYC).", "phono3py, phonon Boltzmann transport by relaxation times with three-phonon scattering, after a fit of force constants to given forces (8 atoms, 1,350 q-points): 4.0 min on 16 vCPUs (AMD EPYC).", "Together these used 25 vCPU-hours."]}}